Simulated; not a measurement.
{"formula": "La3Zn2Ga", "space_group": "Cmmm", "property": "electric field gradients and quadrupole couplings", "method": {"name": "r²SCAN", "program": "our DFT code", "known_error": "In our tests on 74 crystals, 83 quadrupole couplings of various elements lay typically 10% from the measured ones, and within 25% four times in five, though small ones can be far off."}, "notes": ["The gradients are for atoms at rest. Vzz is the tensor's principal value of largest size. A coupling is the size of eQVzz/h, for the isotope's tabulated quadrupole moment Q (Stone, IAEA, INDC(NDS)-0833, 2021). A site's number counts its element's sites in the structure's order."], "caution": "Some of these results are doubtful; see the notes after them.", "structure": {"cell": {"a": 5.325, "b": 15.958, "c": 3.763}, "sites": [["La", "2a", 0, 0, 0], ["La", "4i", 0, 0.3354, 0], ["Zn", "4j", 0, 0.1711, 0.5], ["Ga", "2c", 0.5, 0, 0.5]], "relaxed_in": "r²SCAN", "starting_structure": "a calculated one from the Alexandria database"}, "values": {"sites": {"La1": {"Vzz_1e21_V_per_m2": 4.52, "asymmetry": 0.5, "isotope": "139La", "quadrupole_coupling_size_MHz": 22.5, "highest_NQR_line_MHz": 4.7}, "La2": {"Vzz_1e21_V_per_m2": -2.04, "asymmetry": 0.63, "isotope": "139La", "quadrupole_coupling_size_MHz": 10.1, "highest_NQR_line_MHz": 2.08}, "Zn": {"Vzz_1e21_V_per_m2": -0.38, "asymmetry": 0.25, "isotope": "67Zn", "quadrupole_coupling_size_MHz": 1.11, "highest_NQR_line_MHz": 0.33}, "Ga": {"Vzz_1e21_V_per_m2": -1.6, "asymmetry": 0.61, "Vzz_axis": "along a", "isotope": "69Ga", "quadrupole_coupling_size_MHz": 6.63, "highest_NQR_line_MHz": 3.52}}}, "ground_state": {"method": "r²SCAN", "program": "our DFT code", "energy_above_hull_meV_per_atom": 28, "magnetic_order": "none"}, "repeats": [{"of": "a calculation of field gradients", "report": ["Electric field gradients at Ga, by VASP in r²SCAN, for the crystal at rest. Vzz is the tensor's principal value of largest size, in 10²¹ V/m², and η its asymmetry. C_Q is the size of eQVzz/h, for ⁶⁹Ga, which has spin 3/2 and Q = +171 mb. Every atom is held where it was in our DFT code's calculation of the field gradients.", "Ga: Vzz = −1.47 along a and η = 0.63, so ⁶⁹Ga has C_Q = 6.08 MHz and its NQR line at 3.23 MHz.", "Vzz at other sites: La1 +4.50, La2 −2.01, Zn −0.34.", "In our tests in r²SCAN, gradients of over 10²¹ V/m² differed between the two codes by 2.5% in the median, and by 14% or more at one site in ten.", "The number of sites follows from the structure, which the repeat holds, so it isn't checked."]}], "notes_on_the_results": {"notes": ["By Löwdin's projections, Ga's p orbital along the axis of Vzz holds 0.84 electrons, and the two across it 0.75 each on average. These counts move charge from anions to cations, so they compare only between sites with like neighbours, and to about 0.03 electron. In our tests an imbalance of under 0.2 electron followed the gradient poorly.", "At La1, La2 and Zn, a coarser mesh of k-points may change the gradient by up to a quarter, or by 0.04 × 10²¹ V/m² where it is small."]}, "run_times": {"this_property": ["Our DFT code, r²SCAN single point with electric field gradients (6 atoms, 2,496 k-points): 20 s on 16 vCPUs (AMD EPYC).", "Our DFT code, r²SCAN single point with electric field gradients (6 atoms, 1,188 k-points): 27 s on 4 vCPUs (AMD EPYC).", "Our DFT code, r²SCAN single point (6 atoms, 560 k-points): 25 s on 4 vCPUs (AMD EPYC).", "Together these used 8.8 vCPU-minutes."]}}